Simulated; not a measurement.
{"fragment": "OH", "formula": "HO", "covered_by": "F*, 14 in the cell, or 13.6 a nm²", "face": "Ir(111)", "about": "Part of a network of reactions for the thermal atomic layer deposition of Ir on itself. The slab was cut from the crystal at rev-vdW-DF2's lattice (a = 3.859 Å), and is 11.1 Å thick, with its lowest 67% of atoms held. In rev-vdW-DF2's tests of this slab with Cl, CO and an adatom, a finer k-mesh than the energies' moved an energy of adsorption by up to 0.02 eV (1.0%), a wider cell (where the site was the same) by 0.05 eV (2.3%), and more held layers by 0.06 eV (2.9%), where the percentages are of those energies' mean size.", "method": "Plane-wave PAW DFT in our DFT code. rev-vdW-DF2 made the structures and vibrations, from starts that learned potentials proposed, and r²SCAN+rVV10, optB88-vdW and RPBE are single points on those structures. optB88-vdW is close kin to rev-vdW-DF2, so their agreement shows little. RPBE has no dispersion, so it binds large fragments too weakly, to the slab and to each other. A star marks what is adsorbed. Energies are electronic, with no zero-point energy unless they say so. PET-MAD ran with D3 dispersion. The slab is Ir96, with its lowest 64 atoms held, in a cell of 1.03 nm² by 27.5 Å, with a dipole correction. Its k-mesh is 2×2 shifted for structures and 3×3 shifted for energies, which are extrapolated from a Gaussian smearing of 0.2 eV. Each energy had a search for lower electronic states. rev-vdW-DF2's also tested for a magnet, and the other methods have spin only where it found one. In a bond or a structure the slab's atoms are marked (s) and the layer's (l), and z is from the slab's highest atom under the layer alone. Atoms count as bonded within 1.22 times the sum of their covalent radii plus 0.1 Å, and hollows of different stacking aren't told apart. Wavenumbers are with the slab held still, so by the reduced mass the stretch of a bond to one of its atoms is too low, by up to about half where that atom is much the lighter. The layer is held still too, so the stretch of a heavy atom's bond to one of its light atoms can be several times too low. The layer's copies are spectators, and whatever the equation names is added to them. Every structure has that same count, which stay whole on the slab but are arranged anew, and its energy is taken against the layer alone, as its own search arranged it, which needn't be the lowest way. What is added can squeeze the spectators into the rest of a small cell, which can cost more than on a wide face at this coverage. Only a metal atom that is added, bare or in a complex, may bond to spectators, and not if one of its ligands is their like. Any other bond to one counts as another species, and so as another step. Whether such a layer would form, or last at a process's temperature, isn't tested here.", "the_layer_alone_in_rev-vdW-DF2": {"copies_by_their_bonds": {"F to 1 Ir": 14}}, "known_errors": ["Against 9 binding energies of H, O and small molecules on Ru, Rh and Ir, derived from measurements, the mean absolute error was 0.33 eV (29% of the mean size) in rev-vdW-DF2, 0.49 (43%) in r²SCAN+rVV10, 0.33 (29%) in optB88-vdW and 0.29 (25%) in RPBE. In rev-vdW-DF2, all of them were too strong. RPBE's error is mostly that of NH₃ and two alkanes, which it binds too weakly or not at all. In rev-vdW-DF2, 7 differences between them of over 0.2 eV (0.61 on average) were 25% off, and 100% had the right sign. So rev-vdW-DF2 missed our pass mark (0.2 eV and 25%, with differences under 50% off and 85% right in sign). Trends between faces are barely tested. No measured case had a halogen, a precursor or a large ligand, or was on Mo or a compound.", "That check is of clean faces. Among spectators only two values were checked, water's binding among O on Ru and CO's barrier to burning among O on Rh (with 0.44 of a layer, against the measured 0.5), and the mean absolute error was 0.18 eV (20% of the mean size) in rev-vdW-DF2, 0.33 (37%) in r²SCAN+rVV10, 0.18 (21%) in optB88-vdW and 0.27 (30%) in RPBE. These are too few for a pass.", "A lower arrangement may exist. A fragment that is no step's reactant has seldom had such a start.", "Of 161 random states and tops on covered faces, a search twice as long from another seed found one lower by over 0.1 eV for 29 (18%), by 1.12 eV at most, and only a higher one for 25. It found one for 1 of the 2 that had none.", "In 14 random cases with no spin in the narrower cells, VASP's r²SCAN+rVV10 gave the saddles' heights over their two ends within 0.008 eV of this program's on average (1.0% of their mean size), and 0.04 eV at worst."], "search": "The learned potential PET-MAD relaxed 72 starts, and then 32 changes to the lowest. Some were set aside, as it bonded to a spectator (15 starts). Another learned potential relaxed the lowest again. DFT relaxed 3 of the proposed structures.", "reaction": "H2O(g) → OH* + 0.5 H2(g)", "its_energy_eV": {"covered": {"rev-vdW-DF2": -0.22, "r²SCAN+rVV10": -0.35, "optB88-vdW": -0.22, "RPBE": 0.48, "range": "0.83 eV, 261% of their mean size (0.13 eV without RPBE)", "signs": "differ, but only by RPBE's"}, "clean": {"rev-vdW-DF2": 0.2, "r²SCAN+rVV10": 0.1, "optB88-vdW": 0.18, "RPBE": 0.67}}, "rise_from_the_clean_face_eV": {"rev-vdW-DF2": -0.42, "r²SCAN+rVV10": -0.45, "optB88-vdW": -0.4, "RPBE": -0.19, "range": "0.26 eV, 71% of their mean size (0.05 eV without RPBE)", "signs": "agree"}, "in_rev-vdW-DF2": {"bonded": "O to 2 Ir", "bonded_on_the_clean_face": "O to 2 Ir", "bonds_to_the_slab_Å": {"O1–Ir(s)": [2.09, 2.09]}, "own_bonds_Å": {"O1–H2": 1.01}, "bader_charge_e": -0.24, "bader_charges_e": {"O1": -0.88, "H2": 0.64}, "work_function_eV": {"the_layer_alone": 8.56, "with_it": 8.38}, "wavenumbers_cm-1": "251 365 494 1002 1019 2927", "to_the_nearest_spectators_Å": ["H2–F(l) 1.54", "O1–F(l) 2.50", "H2–F(l) 3.04"], "structure_Å": "O1 0.00 0.00 1.62; H2 -0.79 0.45 2.07; Ir(s) 0.66 1.13 -0.01; Ir(s) -0.65 -1.14 -0.01; F(l) -2.12 1.22 1.90; F(l) 2.15 -1.24 1.86; F(l) -0.67 3.49 1.89"}, "run_times": ["a search for a fragment's layers with the learned potential PET-MAD (118 atoms): 2,085 s on 16 vCPUs (AMD EPYC).", "anneals by molecular dynamics, and relaxations with a learned potential, and not DFT (110 atoms): 94 s on one shared H100.", "relaxations with a learned potential, and not DFT, 2 runs (110 to 112 atoms): 1 s each on one shared H100.", "rev-vdW-DF2 relaxation of a slab in our DFT code, 7 runs (110 to 112 atoms): 66 to 122 s each on 16 vCPUs (AMD EPYC, Intel Xeon).", "rev-vdW-DF2 single point on a slab in our DFT code, with a search for lower electronic states, 4 runs (110 to 112 atoms): 64 to 1,674 s each on 16 vCPUs (AMD EPYC, Intel Xeon).", "a search for a fragment's poses with the learned potential PET-MAD (98 atoms): 75 s on 16 vCPUs (AMD EPYC).", "a search for a fragment's poses among spectators with the learned potential PET-MAD (112 atoms): 304 s on 16 vCPUs (Intel Xeon).", "r²SCAN+rVV10 single point on a slab in our DFT code, with a search for lower electronic states, 2 runs (110 to 112 atoms): 268 to 309 s each on 16 vCPUs (AMD EPYC).", "optB88-vdW single point on a slab in our DFT code, with a search for lower electronic states, 2 runs (110 to 112 atoms): 61 to 138 s each on 16 vCPUs (AMD EPYC, Intel Xeon).", "RPBE single point on a slab in our DFT code, with a search for lower electronic states, 2 runs (110 to 112 atoms): 54 to 91 s each on 16 vCPUs (AMD EPYC, Intel Xeon).", "rev-vdW-DF2 force constants of an adsorbate by finite differences in our DFT code (112 atoms): 412 s on 16 vCPUs (AMD EPYC)."]}